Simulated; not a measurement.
{"formula": "Sr2LaPd", "space_group": "P4/nmm", "property": "orbital make-up of the electronic states", "method": {"name": "r²SCAN, with Löwdin's projections of the states", "program": "our DFT code", "known_error": "In our tests on 61 crystals, our DFT code and VASP agreed within 0.05 eV on a centre and 1 point on a share nine times in ten, but another choice of orbitals often changes a share by 10 to 60% of itself, and typically moves a centre by 0.1 eV, or by 0.3 for an early metal's d and 0.7 for a metal's p."}, "notes": ["Our DFT code projects the states on free atoms' orbitals, made orthogonal by Löwdin's method, and our own script averages over energy, so counts and shares are approximate.", "A shell's centre is the mean energy of the middle 80% of its filled states, over all its element's atoms, and its marks are the means around their 10% and 90% points. Its count includes its share of the bonds, so a formally empty shell has one too.", "Energies are from the Fermi level, and states are counted down to −12 eV, or −17 for La 5d. A shell may have gaps between its marks, so its centre is a mean and needn't be a level. Weight in a distant band can pull a mark far out, and the centre too.", "Densities of states are of both spins, and are converged to about 5%, except beside narrow peaks and in dips. Those at the Fermi level are averaged over about 0.1 eV, so beside a steep edge they take in its tail.", "The rest of the states lies in shells that aren't named, such as most elements' outer s, or in no orbital, as between the atoms. Most metals' empty p shells aren't projected on, so their neighbours' counts and shares take in part of that weight.", "The empty d shell of Sr is projected on for the shares, and not for the counts.", "The d shells of Sr and La are wide enough to take in part of the neighbours' states, so their weight in the filled states and at the Fermi level can be too high.", "The f shell of La is empty in the free atom, so its count is mixed in from other states, and its weight in the filled states and at the Fermi level depends much on the projection."], "caution": "The crystal's structure or ground state is in some doubt; see the notes after the results.", "values": {"filled_shells": {"La 5d": {"electrons_per_atom": 2.1, "centre_eV": -2.07, "lower_mark_eV": -4.0, "upper_mark_eV": -0.3}, "La 4f": {"electrons_per_atom": 0.2, "centre_eV": -2.34, "lower_mark_eV": -3.8, "upper_mark_eV": -0.2}, "Pd 4d": {"electrons_per_atom": 9.3, "centre_eV": -3.63, "lower_mark_eV": -4.0, "upper_mark_eV": -3.3}}, "states_at_the_fermi_level_per_eV_per_atom": 0.72, "mean_states_per_eV_per_atom_in_ranges_from_the_fermi_level": {"−1.5 to 0 eV": 0.61, "−0.3 to 0 eV": 0.63, "0 to 0.3 eV": 1.04, "0 to 1.5 eV": 1.55}, "shares_at_the_fermi_level_percent": {"Sr 4d": 45, "La 5d": 26, "La 4f": 3, "Pd 4d": 2, "the rest": 25}, "states_at_the_fermi_level_per_eV_per_atom_of_its_element": {"Sr 4d": 0.64, "La 5d": 0.74, "La 4f": 0.081, "Pd 4d": 0.045}}, "structure": {"origin_choice": 2, "cell": {"a": 4.224, "c": 18.86}, "sites": [["Sr", "2c", 0.25, 0.25, 0.0846], ["Sr", "2c", 0.25, 0.25, 0.7454], ["La", "2c", 0.25, 0.25, 0.4239], ["Pd", "2c", 0.25, 0.25, 0.5827]], "relaxed_in": "r²SCAN", "starting_structure": "a calculated one from the Alexandria database"}, "ground_state": {"method": "r²SCAN", "program": "our DFT code", "energy_above_hull_meV_per_atom": 32, "magnetic_order": "ferromagnetic"}, "notes_on_the_results": {"notes": ["Within 1.5 eV of the Fermi level the density of states, per eV and atom and averaged over about 0.1 eV, is highest (2.55) at +1.05 eV. It stays above half of that from +0.48 to +1.38 eV. Within 1.5 eV of the Fermi level it is lowest (0.46) at the lower end of that range.", "The remaining notes are on the crystal's structure and ground state.", "DFT often gives a metal weak moments that the real one lacks, so this one's may not be real.", "In its magnetic order, a distortion shifts atoms by up to 0.01 Å, which is averaged out in the structure that is given."]}, "run_times": {"this_property": ["Our DFT code, r²SCAN single point with density of states, 2 runs (8 atoms, 243 k-points, 1,024-point k-mesh for the density of states, spin-polarised): 7.7 to 9.3 min each on 16 vCPUs (AMD EPYC).", "Of these, the runs added for the analysis of the shells (methods run: r²SCAN) used 2.5 vCPU-hours.", "Of these, the runs added for the analysis of the Fermi level (methods run: r²SCAN) used 2.1 vCPU-hours.", "A calculation may also rest on runs that weren't added for it."]}}